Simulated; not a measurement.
{"formula": "ScAlCO", "space_group": "P6_3mc", "property": "second-order optical susceptibility", "method": {"name": "r²SCAN perturbation theory to third order, for the electrons at low frequency with the ions held", "program": "The DFT code, with our own scripts for the figures over directions", "known_error": "In our tests on 17 crystals with gaps over 1.5 eV in r²SCAN, a main entry was typically 15% from the one measured with infrared light and at worst 3 times it, in NaNO₂, and small entries were far rougher."}, "notes": ["The response has local fields but no excitons, and keeps r²SCAN's own gap, which is about 1.6 eV on its k-mesh, though a mesh can miss the band edges.", "d is half of χ⁽²⁾, in Voigt's notation with x along a and z along c. Symmetry, and Kleinman's at low frequency, gives the entries that aren't listed, and all change sign in the inverted crystal.", "A powder's d is Kurtz and Perry's root mean square over orientations, which ignores phase matching. The largest d is a size, without its sign.", "The remaining notes are on the crystal's structure and ground state.", "The gap in r²SCAN is typically 20 to 30% too narrow, by our tests."], "values": {"powder_d_pm_per_V": 17.0, "largest_d_with_pump_and_harmonic_polarised_alike_pm_per_V": 28.8, "light_polarised_for_that_d": "along c", "d_pm_per_V": {"d33": -28.8, "d31": 16.2}, "refractive_indices_for_light_polarised": {"across c": 2.777, "along c": 2.377}, "miller_ratio_pm_per_V": 0.078}, "structure": {"cell": {"a": 3.245, "c": 10.177}, "sites": [["Sc", "2b", "1/3", "2/3", 0], ["Al", "2a", 0, 0, 0.2167], ["C", "2b", "1/3", "2/3", 0.6381], ["O", "2a", 0, 0, 0.3932]], "relaxed_in": "r²SCAN", "starting_structure": "a calculated one from the Materials Project"}, "ground_state": {"method": "r²SCAN", "program": "dft", "energy_above_hull_meV_per_atom": 0, "magnetic_order": "none"}, "notes_on_the_results": {"notes": ["Miller's ratio is the powder's d over the cube of the mean linear susceptibility. The run bounds its own numerical error at 0.04 pm/V in an entry of d."]}, "run_times": {"this_property": ["r²SCAN DFPT Raman tensors and χ⁽²⁾ with their ground state (8 atoms, 147 k-points, 980-point k-mesh for the density and further k-points of its own for the field's response): 32 s on 16 vCPUs (AMD EPYC)."]}}